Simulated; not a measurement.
{"step": "cyclo[CH2CH2CH2CH2CH2CH2]* → cyclo[CH2CH2CH2CH2CH2CH]* + H*", "face": "Ru(10-15)", "about": "Part of a network of reactions for the thermal atomic layer deposition of Ru on itself. The slab was cut from the crystal at rev-vdW-DF2's lattice (a = 2.711, c = 4.276 Å), and is 7.2 Å thick, with its lowest 50% of atoms held. It has narrow (0001) terraces, between steps of both close-packed sorts. In rev-vdW-DF2's tests of this slab with Cl, CO and an adatom, a finer k-mesh than the energies' moved an energy of adsorption by up to 0.01 eV (0.6%), a wider cell (where the site was the same) by 0.01 eV (0.6%), and more held layers by 0.13 eV (7.0%), where the percentages are of those energies' mean size.", "method": "Plane-wave PAW DFT in our DFT code. rev-vdW-DF2 made the structures and vibrations, from starts that learned potentials proposed, and r²SCAN+rVV10, optB88-vdW and RPBE are single points on those structures. optB88-vdW is close kin to rev-vdW-DF2, so their agreement shows little, and RPBE has no dispersion, so it binds large fragments too weakly. A star marks what is adsorbed. Each fragment is alone in its cell on a clean face, where a film that grows is crowded and rough. Energies are electronic, with no zero-point energy unless they say so. The slab is Ru80, with its lowest 40 atoms held, in a cell of 1.35 nm² by 25 Å, with a dipole correction. Its k-mesh is 2×2 shifted for structures and 3×3 for energies, which are extrapolated from a Gaussian smearing of 0.2 eV. Each energy had a search for lower electronic states. rev-vdW-DF2's also tested for a magnet, and the other methods have spin only where it found one. Wavenumbers are with the slab held still, so by the reduced mass the stretch of a bond to one of its atoms is too low, by up to about half where that atom is much the lighter. Reactants and products are each at their lowest found, and apart, from runs that aren't among those timed here. Free molecules and solids were relaxed in rev-vdW-DF2 too, in cells and meshes of their own, and each method has one cutoff for them and the slab. Atoms count as bonded within 1.22 times the sum of their covalent radii plus 0.1 Å, and hollows of different stacking aren't told apart.", "search": "The learned potential PET-MAD began 18 scans and 40 guesses with the bonds half made, and refined the lowest, which it also tried at 24 other places. Another learned potential climbed from 32 copies of the lowest tops. DFT tried 3 of the lowest paths, and a lower one may exist. Moves between sites and conformers are taken to be faster than the step. One calculator jumped between all these structures, which is the likely cause of any warning on its trajectory's energy.", "known_errors": ["Against 15 barriers of small molecules on Ru, Rh, Ir and NiAl, derived from measurements (three are those of functionals that match molecular beams, one of them RPBE), the mean absolute error was 0.41 eV (46% of the mean size) in rev-vdW-DF2, 0.50 (55%) in r²SCAN+rVV10, 0.35 (39%) in optB88-vdW and 0.16 (18%) in RPBE. On average rev-vdW-DF2 put the 7 from the gas 0.56 eV (77%) too low, the 5 splittings on the surface 0.29 eV (31%) too low and the 3 recombinations 0.28 eV (22%) too high. In rev-vdW-DF2, 29 differences between them of over 0.2 eV (0.87 on average) were 58% off, and 86% had the right sign. So rev-vdW-DF2 missed our pass mark (0.2 eV and 25%, with differences under 50% off and 85% right in sign). RPBE met it. Trends between faces are barely tested. No measured case had a halogen, a precursor or a large ligand, or was on Mo or a silicide.", "A random 162 steps were searched again on PET-MAD alone, about three times as hard and from another seed. In rev-vdW-DF2 its top was over 0.1 eV lower (about 14% of a typical barrier) in 24, and that much higher in 11. Only 10 of the lower ones were converged saddles that lead to the products, and those were at most 0.5 eV lower.", "As a test of the program alone, VASP made r²SCAN+rVV10 single points on the same structures for 1099 steps of smaller fragments without spin. Its barriers differed from our DFT code's by a mean 0.004 eV (0.6% of their mean size), and by at most 0.03."], "outcome": "The top is a saddle that was converged on DFT's forces, with a negative curvature along its mode. DFT relaxations from its two sides gave the structures before and after it. Those could stop at 0.05 eV/Å, so either may be a shelf and no true minimum.", "top_above_the_reactants_eV": {"rev-vdW-DF2": 0.38, "r²SCAN+rVV10": 0.38, "optB88-vdW": 0.47, "RPBE": 0.75, "range": "0.37 eV, 75% of their mean size (0.09 eV without RPBE)"}, "top_above_the_free_molecule_eV": {"rev-vdW-DF2": -0.44, "r²SCAN+rVV10": -0.68, "optB88-vdW": -0.42, "RPBE": 1.01, "range": "1.69 eV, 265% of their mean size (0.26 eV without RPBE)", "signs": "differ, but only by RPBE's"}, "reaction_energy_eV": {"rev-vdW-DF2": -0.34, "r²SCAN+rVV10": -0.45, "optB88-vdW": -0.22, "RPBE": -0.02, "range": "0.43 eV, 167% of their mean size (0.23 eV without RPBE)", "signs": "too near zero to tell"}, "rates": {"about": "By transition-state theory, at kT/h over the highest in free energy of the top and the two sides, with no tunnelling, diffusion or count of equivalent paths. Where two fragments meet, a constant is per site, and is to be multiplied by both coverages. The adsorbate's atoms vibrate harmonically on a rigid slab, with imaginary modes and those under 50 cm⁻¹ raised to that, which understates the entropy of what is loosely bound.", "°C": [200, 300, 400], "forward": {"rev-vdW-DF2_zero_point_change_to_the_top_eV": -0.21, "rev-vdW-DF2_prefactor_over_the_top_at_300_°C_per_s": "1.8e+12", "log10_rate_constant_per_s": {"rev-vdW-DF2": [10.3, 10.7, 11.0], "r²SCAN+rVV10": [10.4, 10.8, 11.1], "optB88-vdW": [9.4, 9.9, 10.3], "RPBE": [6.5, 7.5, 8.3], "range": [3.9, 3.3, 2.8], "range_without_RPBE": [1.0, 0.9, 0.8]}}, "backward": {"rev-vdW-DF2_zero_point_change_to_the_top_eV": -0.01, "rev-vdW-DF2_prefactor_over_the_top_at_300_°C_per_s": "8.6e+12", "log10_rate_constant_per_s": {"rev-vdW-DF2": [5.2, 6.6, 7.6], "r²SCAN+rVV10": [4.2, 5.7, 6.8], "optB88-vdW": [5.6, 6.9, 7.9], "RPBE": [4.8, 6.3, 7.3], "range": [1.4, 1.2, 1.1], "range_without_RPBE": [1.4, 1.2, 1.1]}}, "from_the_gas": {"about": "Of an ideal gas that is trapped at every collision, and then either leaves or takes this step, on 15 sites a nm².", "collisions_per_site_and_s_at_10_Pa": [8800.0, 8000.0, 7400.0], "log10_chance_per_collision": {"rev-vdW-DF2": [0.0, 0.0, 0.0], "r²SCAN+rVV10": [0.0, 0.0, 0.0], "optB88-vdW": [0.0, 0.0, 0.0], "RPBE": [-12.1, -10.4, -9.3], "range": [12.1, 10.4, 9.3], "range_without_RPBE": [0.0, 0.0, 0.0]}}}, "in_rev-vdW-DF2": {"apart": {"cyclo[CH2CH2CH2CH2CH2CH2]*": "C to 1 Ru; H to 1 Ru", "cyclo[CH2CH2CH2CH2CH2CH]*": "C to 2 Ru; H to 1 Ru (×2); C to 1 Ru", "H*": "H to 2 Ru"}, "along_the_path": {"before": {"eV_against_the_top_on_the_structures_mesh": -0.38, "parting_C16–H17_Å": 1.15, "bonded": "C to 1 Ru; H to 1 Ru"}, "top": {"eV_against_the_top_on_the_structures_mesh": 0.0, "parting_C16–H17_Å": 1.57, "bonded": "C to 1 Ru; H to 1 Ru"}, "after": {"eV_against_the_top_on_the_structures_mesh": -0.31, "parting_C16–H17_Å": 2.45, "bonded": "C to 1 Ru; H to 2 Ru"}}, "at_the_top": {"bonds_to_the_slab_Å": {"C16–Ru(s)": [2.17], "H17–Ru(s)": [1.77]}, "own_bonds_Å": {"C1–C4": 1.52, "C4–C7": 1.53, "C7–C10": 1.53, "C10–C13": 1.52, "C1–C16": 1.52, "C13–C16": 1.52}, "bader_charge_e": -0.11, "bader_charges_e": {"C1": 0.04, "C4": 0.04, "C7": 0.05, "C10": 0.04, "C13": 0.04, "C16": -0.15}, "work_function_eV": {"clean": 4.87, "with_it": 4.21}, "d_band_centre_of_the_bonded_atoms_when_clean_eV": -1.32, "largest_move_of_a_slab_atom_Å": 0.09, "wavenumbers_cm-1": "855i 43 66 91 115 145 198 252 297 377 424 459 616 661 744 790 809 854 856 883 949 1001 1003 1036 1059 1072 1110 1111 1197 1224 1226 1236 1282 1294 1299 1324 1327 1367 1377 1385 1393 1429 1470 2609 2700 2703 2748 2753 2893 2896 2906 2952 2968 2969", "structure_Å": "C1 0.00 0.00 2.41; H2 0.39 0.19 3.43; H3 0.25 0.92 1.83; C4 -1.51 -0.18 2.46; H5 -1.90 -0.18 1.42; H6 -1.98 0.68 2.96; C7 -1.92 -1.49 3.13; H8 -1.65 -1.47 4.20; H9 -3.01 -1.61 3.08; C10 -1.24 -2.69 2.46; H11 -1.62 -2.77 1.41; H12 -1.51 -3.63 2.95; C13 0.28 -2.54 2.41; H14 0.70 -2.64 3.43; H15 0.72 -3.38 1.82; C16 0.73 -1.20 1.83; H17 0.06 -1.27 0.42; H18 1.84 -1.08 2.00; Ru(s) 1.74 -1.09 -0.08"}}, "notes": ["In RPBE the reactant lies above the free molecule at this structure, so that method's rates here mean little.", "No barrier was sought between the gas and its adsorbed state."], "run_times": ["a search for a fragment's poses with the learned potential PET-MAD (98 atoms): 640 s on 16 vCPUs (Intel Xeon).", "a search for a step's saddles with the learned potential PET-MAD (98 atoms): 417 s on 16 vCPUs (AMD EPYC).", "rev-vdW-DF2 search for a saddle and its ends in our DFT code, with the learned potential PET-MAD choosing the steps, 2 runs (98 atoms): 773 to 1,051 s each on 16 vCPUs (AMD EPYC).", "rev-vdW-DF2 relaxation of a slab in our DFT code (80 atoms): 45 s on 16 vCPUs (AMD EPYC).", "rev-vdW-DF2 single point on a slab in our DFT code, with a search for lower electronic states, 3 runs (80 to 98 atoms): 31 to 1,582 s each on 16 vCPUs (AMD EPYC, Intel Xeon).", "r²SCAN+rVV10 single point on a slab in our DFT code, with a search for lower electronic states, 2 runs (80 to 98 atoms): 170 to 391 s each on 16 vCPUs (AMD EPYC, Intel Xeon).", "optB88-vdW single point on a slab in our DFT code, with a search for lower electronic states, 2 runs (80 to 98 atoms): 45 to 179 s each on 16 vCPUs (AMD EPYC, Intel Xeon).", "RPBE single point on a slab in our DFT code, with a search for lower electronic states, 2 runs (80 to 98 atoms): 39 to 81 s each on 16 vCPUs (AMD EPYC).", "searches for saddles and their ends with a learned potential, and not DFT (98 atoms): 18 s on one shared H100.", "rev-vdW-DF2 force constants of an adsorbate by finite differences in our DFT code, 3 runs (98 atoms): 887 to 959 s each on 16 vCPUs (AMD EPYC)."]}